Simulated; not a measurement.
{"formula": "K2Cu3Zn(PO4)3F", "space_group": "P2_1/m", "property": "surface energy and band edges", "of": {"face": "(0 1 0)", "terminations": ["O (out of CuO), with 2 O at 0.91 Å, P at 1.07 Å, O at 1.62 Å, KCu at 2.03 Å, O at 2.44 Å, P at 3.00 Å, 2 O at 3.15 Å, CuO at 4.03 Å, O at 4.36 Å, KZnPO2F at 5.63 Å, O at 6.90 Å and CuO at 7.23 Å beneath it as cut", "Cu (out of CuO), with O at 0.36 Å, KZnPO2F at 1.63 Å, O at 2.90 Å, CuO at 3.23 Å, 2 O at 4.11 Å, P at 4.27 Å, O at 4.82 Å, KCu at 5.23 Å, O at 5.64 Å, P at 6.20 Å, 2 O at 6.36 Å and CuO at 7.23 Å beneath it as cut"]}, "method": {"name": "r²SCAN on a slab", "program": "dft"}, "notes": ["The cut shares one plane's atoms unevenly between the two sides, and a face that ends in a whole plane can have very different values.", "The cut breaks 10.4 K–O (2.77 to 3.19 Å), 5.2 Cu–O (1.90 to 2.02 Å) and 2.6 Zn–O (1.93 Å) bonds per nm², for the two new faces together.", "The slab's two sides differ, so its energy and stress are their means, and any pair of numbers is in the order of the terminations.", "The slab is bare and stoichiometric. A learned potential (PET-OMat) chose its cut.", "The remaining notes are on the crystal's structure and ground state.", "r²SCAN can choose the wrong magnetic order, or give one to a crystal that really has none."], "caution": "Some of these results are doubtful; see the notes after them.", "structure": {"cell": {"a": 4.885, "b": 14.414, "c": 7.898, "beta": 90.09}, "sites": [["K", "2a", 0, 0, 0], ["K", "2e", 0.0523, 0.25, 0.3642], ["Cu", "2c", 0, 0, 0.5], ["Cu", "4f", 0.4315, 0.637, 0.3555], ["Zn", "2e", 0.5315, 0.25, 0.0475], ["P", "2e", 0.0267, 0.25, 0.8226], ["P", "4f", 0.4977, 0.5669, 0.7045], ["O", "2e", 0.3452, 0.25, 0.8283], ["O", "2e", 0.9197, 0.25, 1.0061], ["O", "4f", 0.064, 0.662, 0.2726], ["O", "4f", 0.1916, 0.5768, 0.6594], ["O", "4f", 0.331, 0.0791, 0.4637], ["O", "4f", 0.4158, 0.1408, 0.1694], ["O", "4f", 0.4405, 0.5285, 0.2184], ["F", "2e", 0.5609, 0.25, 0.5124]], "relaxed_in": "r²SCAN", "starting_structure": "a measured one from the Crystallography Open Database", "slab": {"atoms": 88, "thickness_A": 28.8, "surface_cell": {"a": 4.89, "b": 7.9, "gamma": 90.1}}}, "values": {"mean_surface_energy_J_per_m2": null, "ionisation_energy_eV": null, "electron_affinity_eV": null}, "ground_state": {"method": "r²SCAN", "program": "dft", "energy_above_hull_meV_per_atom": 0, "magnetic_order": "antiferromagnetic"}, "notes_on_the_results": {"notes": ["Those differ slightly, which adds to the error of any difference between the runs, and can by itself fail a check.", "As cut, the slab has an electric field inside, from a polar cut or from charge that passes between its sides, and it wasn't relaxed. Another termination of this face needn't have one. Such a field tilts a slab's levels, and makes its energy depend on its thickness. So its figures are unreliable, and none is given as a value.", "The remaining notes are on the crystal's structure and ground state.", "Without a U, the gap in r²SCAN of a compound with moments on an open d shell can be several times too narrow."], "on_the_method": {"known_error": "None applies, since it gives no value."}}, "run_times": {"this_property": ["The learned potential PET-OMat, first guess at the structure, which DFT may not use (44 atoms): 14 s on 4 vCPUs (Intel Xeon).", "The learned potential PET-OMat, screening and relaxations of candidate slabs, 7 runs: from 8 s (at most 96 atoms) to 17 min (at most 200 atoms, 9 faces) on 16 vCPUs (Intel Xeon), summing to 45 min.", "r²SCAN relaxation in a fixed cell, with its SCF unconverged (132 atoms, 4 k-points, spin-polarised, cell with vacuum, 3 steps): 1.7 h on 16 vCPUs (Intel Xeon).", "r²SCAN relaxation in a fixed cell, out of memory (132 atoms, 4 k-points, spin-polarised, cell with vacuum): 7 s on 32 vCPUs (Intel Xeon).", "r²SCAN relaxation in a fixed cell (132 atoms, 4 k-points, spin-polarised, cell with vacuum, 21 steps): 4.3 h on 16 vCPUs (Intel Xeon).", "r²SCAN single point, 19 runs (spin-polarised): from 52 s (44 atoms, 25 k-points) to 39 min (220 atoms, 8 k-points, cell with vacuum) on 16 vCPUs, summing to 3.3 h.", "r²SCAN single point, 2 runs (132 atoms, spin-polarised, cell with vacuum): 19 min (48 k-points) and 25 min (36 k-points) on 32 vCPUs (Intel Xeon).", "r²SCAN relaxation in a fixed cell (220 atoms, 6 k-points, spin-polarised, cell with vacuum, 8 steps): 6.0 min on 32 vCPUs (AMD EPYC).", "r²SCAN relaxation in a fixed cell, 3 runs (spin-polarised, cell with vacuum): from 4.0 min (44 atoms, 12 k-points, 8 steps) to 22 min (88 atoms, 40 k-points, 7 steps) on 16 vCPUs (Intel Xeon), summing to 31 min.", "r²SCAN single point with band energies, 2 runs (spin-polarised): 36 s (44 atoms, 18 k-points, bands at 1 k-point) and 16 min (220 atoms, 8 k-points, bands at 14 k-points, cell with vacuum) on 16 vCPUs.", "HSE06 single point with band energies (44 atoms, 18 k-points, bands at 4 k-points, spin-polarised): 3.7 min on 32 vCPUs (Intel Xeon).", "HSE06 single point, 2 runs (spin-polarised, cell with vacuum): 11 min (44 atoms, 15 k-points) and 63 min (132 atoms, 4 k-points) on 16 vCPUs (Intel Xeon).", "Together these used 222 vCPU-hours.", "These runs were for 5 cuts of its faces together."]}}